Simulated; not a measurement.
{"fragment": "C2H5", "formula": "C2H5", "covered_by": "hfac*, 2 in the cell, or 1.3 a nm²", "abbreviations": {"hfac": "hexafluoroacetylacetonate, C5HO2F6"}, "face": "Ru(0001)", "about": "Part of a network of reactions for the thermal atomic layer deposition of Ru on itself. The slab was cut from the crystal at rev-vdW-DF2's lattice (a = 2.711, c = 4.276 Å), and is 6.4 Å thick, with its lowest 50% of atoms held. In rev-vdW-DF2's tests of this slab with Cl, CO and an adatom, a finer k-mesh than the energies' moved an energy of adsorption by up to 0.01 eV (0.5%), a wider cell (where the site was the same) by 0.01 eV (0.6%), and more held layers by 0.07 eV (3.3%), where the percentages are of those energies' mean size.", "method": "Plane-wave PAW DFT in our DFT code. rev-vdW-DF2 made the structures and vibrations, from starts that learned potentials proposed, and r²SCAN+rVV10, optB88-vdW and RPBE are single points on those structures. optB88-vdW is close kin to rev-vdW-DF2, so their agreement shows little. RPBE has no dispersion, so it binds large fragments too weakly, to the slab and to each other. A star marks what is adsorbed. Energies are electronic, with no zero-point energy unless they say so. PET-MAD ran with D3 dispersion. The slab is Ru100, with its lowest 50 atoms held, in a cell of 1.59 nm² by 25 Å, with a dipole correction. Its k-mesh is 2×2 shifted for structures and 3×3 shifted for energies, which are extrapolated from a Gaussian smearing of 0.2 eV. Each energy had a search for lower electronic states. rev-vdW-DF2's also tested for a magnet, and the other methods have spin only where it found one. In a bond or a structure the slab's atoms are marked (s) and the layer's (l), and z is from the slab's highest atom under the layer alone. Atoms count as bonded within 1.22 times the sum of their covalent radii plus 0.1 Å, and hollows of different stacking aren't told apart. Wavenumbers are with the slab held still, so by the reduced mass the stretch of a bond to one of its atoms is too low, by up to about half where that atom is much the lighter. The layer is held still too, so the stretch of a heavy atom's bond to one of its light atoms can be several times too low. The layer's copies are spectators, and whatever the equation names is added to them. Every structure has that same count, which stay whole on the slab but are arranged anew, and its energy is taken against the layer alone, as its own search arranged it, which needn't be the lowest way. What is added can squeeze the spectators into the rest of a small cell, which can cost more than on a wide face at this coverage. Only a metal atom that is added, bare or in a complex, may bond to spectators, and not if one of its ligands is their like. Any other bond to one counts as another species, and so as another step. Whether such a layer would form, or last at a process's temperature, isn't tested here.", "the_layer_alone_in_rev-vdW-DF2": {"copies_by_their_bonds": {"C to 1 Ru (×2); C to 2 Ru; O to 2 Ru (×2)": 2}}, "known_errors": ["Against 9 binding energies of H, O and small molecules on Ru, Rh and Ir, derived from measurements, the mean absolute error was 0.33 eV (29% of the mean size) in rev-vdW-DF2, 0.49 (43%) in r²SCAN+rVV10, 0.33 (29%) in optB88-vdW and 0.29 (25%) in RPBE. In rev-vdW-DF2, all of them were too strong. RPBE's error is mostly that of NH₃ and two alkanes, which it binds too weakly or not at all. In rev-vdW-DF2, 7 differences between them of over 0.2 eV (0.61 on average) were 25% off, and 100% had the right sign. So rev-vdW-DF2 missed our pass mark (0.2 eV and 25%, with differences under 50% off and 85% right in sign). Trends between faces are barely tested. No measured case had a halogen, a precursor or a large ligand, or was on Mo or a compound.", "That check is of clean faces. Among spectators only two values were checked, water's binding among O on Ru and CO's barrier to burning among O on Rh (with 0.44 of a layer, against the measured 0.5), and the mean absolute error was 0.18 eV (20% of the mean size) in rev-vdW-DF2, 0.33 (37%) in r²SCAN+rVV10, 0.18 (21%) in optB88-vdW and 0.27 (30%) in RPBE. These are too few for a pass.", "A lower arrangement may exist. A fragment that is no step's reactant has seldom had such a start.", "Of 161 random states and tops on covered faces, a search twice as long from another seed found one lower by over 0.1 eV for 29 (18%), by 1.12 eV at most, and only a higher one for 25. It found one for 1 of the 2 that had none.", "In 14 random cases with no spin in the narrower cells, VASP's r²SCAN+rVV10 gave the saddles' heights over their two ends within 0.008 eV of this program's on average (1.0% of their mean size), and 0.04 eV at worst."], "search": "The learned potential PET-MAD relaxed 73 starts, and then 32 changes to the lowest. Some were set aside, as it bonded to a spectator (3 starts); it broke up (3 starts). Another learned potential relaxed the lowest again. DFT relaxed 4 of the proposed structures.", "reaction": "2 CH4(g) → C2H5* + 1.5 H2(g)", "its_energy_eV": {"covered": {"rev-vdW-DF2": 0.59, "r²SCAN+rVV10": 0.58, "optB88-vdW": 0.64, "RPBE": 1.72, "range": "1.14 eV, 129% of their mean size (0.06 eV without RPBE)", "signs": "agree"}, "clean": {"rev-vdW-DF2": 0.74, "r²SCAN+rVV10": 0.72, "optB88-vdW": 0.82, "RPBE": 1.64}}, "rise_from_the_clean_face_eV": {"rev-vdW-DF2": -0.15, "r²SCAN+rVV10": -0.14, "optB88-vdW": -0.18, "RPBE": 0.08, "range": "0.26 eV, 189% of their mean size (0.04 eV without RPBE)", "signs": "differ, but only by RPBE's"}, "in_rev-vdW-DF2": {"bonded": "C to 2 Ru; H to 1 Ru (×2)", "bonded_on_the_clean_face": "C to 3 Ru; H to 1 Ru (×2)", "bonds_to_the_slab_Å": {"C1–Ru(s)": [2.2, 2.35], "H3–Ru(s)": [1.96], "H6–Ru(s)": [1.99]}, "own_bonds_Å": {"C1–H2": 1.1, "C1–H3": 1.16, "C1–C4": 1.52, "C4–H5": 1.1, "C4–H6": 1.14, "C4–H7": 1.1}, "bader_charge_e": -0.14, "bader_charges_e": {"C1": -0.27, "H2": 0.05, "H3": -0.01, "C4": 0.01, "H5": 0.05, "H6": -0.03, "H7": 0.06}, "work_function_eV": {"the_layer_alone": 5.59, "with_it": 5.35}, "wavenumbers_cm-1": "98 163 254 258 278 389 466 879 970 980 1101 1174 1312 1375 1386 1478 2398 2555 2924 2946 3043", "to_the_nearest_spectators_Å": ["H6–O(l) 2.42", "H7–O(l) 2.49"], "structure_Å": "C1 0.00 0.00 1.76; H2 0.40 -0.84 2.36; H3 0.90 0.73 1.83; C4 -1.19 0.65 2.46; H5 -0.88 1.39 3.20; H6 -1.91 1.27 1.83; H7 -1.84 -0.11 2.92; Ru(s) -0.37 -1.21 -0.04; Ru(s) 0.98 1.03 -0.11; Ru(s) -1.72 1.08 -0.14; O(l) -1.80 3.68 1.64; O(l) -3.98 -0.18 1.64"}, "notes": ["Some of the clean face's values are from a cell of another width."], "run_times": ["a search for a fragment's layers with the learned potential PET-MAD (212 atoms): 6,185 s on 16 vCPUs (AMD EPYC).", "anneals by molecular dynamics, and relaxations with a learned potential, and not DFT (128 atoms): 89 s on one shared H100.", "relaxations with a learned potential, and not DFT, 2 runs (128 to 135 atoms): 2 to 3 s each on one shared H100.", "rev-vdW-DF2 relaxation of a slab in our DFT code, 8 runs (128 to 135 atoms): 179 to 944 s each on 16 vCPUs (AMD EPYC, Intel Xeon).", "a run of our DFT code that needed more memory (128 atoms): 363 s on 16 vCPUs (AMD EPYC).", "rev-vdW-DF2 single point on a slab in our DFT code, with a search for lower electronic states (128 atoms): 447 s on 32 vCPUs (AMD EPYC).", "a search for a fragment's poses with the learned potential PET-MAD (107 atoms): 191 s on 16 vCPUs (AMD EPYC).", "a search for a fragment's poses among spectators with the learned potential PET-MAD (135 atoms): 485 s on 16 vCPUs (Intel Xeon).", "rev-vdW-DF2 single point on a slab in our DFT code, with a search for lower electronic states, 3 runs (128 to 135 atoms): 69 to 991 s each on 16 vCPUs (AMD EPYC).", "r²SCAN+rVV10 single point on a slab in our DFT code, with a search for lower electronic states, 2 runs (128 to 135 atoms): 380 to 574 s each on 16 vCPUs (AMD EPYC, Intel Xeon).", "optB88-vdW single point on a slab in our DFT code, with a search for lower electronic states, 2 runs (128 to 135 atoms): 141 to 195 s each on 16 vCPUs (AMD EPYC).", "RPBE single point on a slab in our DFT code, with a search for lower electronic states, 2 runs (128 to 135 atoms): 95 to 119 s each on 16 vCPUs (AMD EPYC).", "rev-vdW-DF2 force constants of an adsorbate by finite differences in our DFT code, 2 runs (135 atoms): 1,025 to 1,340 s each on 16 vCPUs (AMD EPYC, Intel Xeon)."]}